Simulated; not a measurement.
{"material": "CaHfO₃/LaGa₀.₂₅Sc₀.₇₅O₃ on CaHfO₃(001)", "family": "junctions of perovskite oxides", "design": {"substrate": "CaHfO3", "face": "001", "first": "CaHfO3", "second": "LaGa0.25Sc0.75O3"}, "junction": "CaHfO₃/LaGa₀.₂₅Sc₀.₇₅O₃ on CaHfO₃(001)", "structure": "perovskite", "substrate": "CaHfO₃", "face": "(001)", "method": {"program": "dft", "version": "0.2.0 for most permittivities and relaxations of superlattices", "settings": "PAW at 520 eV. Each layer is relaxed in r²SCAN as a strained bulk crystal. Its band edges are those of a dielectric-dependent hybrid, which is PBE0 with its share of exact exchange set once to the inverse of the layer's electronic permittivity in r²SCAN. r²SCAN adds the shifts from a finer k-mesh and from spin–orbit coupling. The potentials at the atoms of an r²SCAN superlattice line up the two layers, whose middles are held while the interfaces relax, and the barriers are the mean of its two interfaces'."}, "check_against_measurements": {"summary": "The barrier for holes was compared with five measured junctions (Schafranek et al., 2011; Treske et al., 2015; Baniecki et al., 2017; Kim et al., 2019; Hoffmann et al., 2026), which are too few for a verdict. Two of the five are photoemission values that their authors think 0.3 and 0.4 eV too small, and two more junctions were left out since laboratories disagree. Its mean error was 0.58 eV in a value, more than the measured values' mean size of 0.34 eV, and 0.43 eV in a change between two junctions, which beats predicting no change (0.73 eV) only through one of the five. Two barriers calculated as 1.1 eV were measured as 0.16 and 0.30 eV, and one calculated as −0.54 eV as 0.15 eV. HSE06, which hadn't been chosen beforehand, did better on the same five, with 0.37 eV in a value and 0.16 eV in a change. The barrier for electrons did worse than predicting no change, with a mean error of 1.2 eV on six junctions, whose values were derived from valence offsets and gaps, or from tunnelling fits that their authors call underestimates (Kim et al., 2017 and 2019; Cho et al., 2021). Alloys and the gaps are unchecked.", "properties": {"barrier for holes": {"bar": "missed, with too few cases, an error in a change of 0.43 eV, against a bar of 0.35 and 0.73 for predicting no change, and an error in a value of 0.58 eV, against a bar of 0.17", "least_change_taken_as_resolved": "0.75 eV"}}, "failed": {"barrier for electrons": "an error in a change of 0.83 eV, against a bar of 0.13 and 0.27 for predicting no change"}}, "warnings": "An alloy is one small ordered cell, the interfaces are undoped, and the atoms don't vibrate. Whether a layer could be grown, or would relax its strain, separate or take another structure, is untested. Each bulk layer keeps a centre of inversion, so a ferroelectric is calculated unpolarised. The superlattice's free planes can polarise. In five junctions with a titanate, barring their moves in the plane changed the r²SCAN line-up by up to 0.05 eV. Relaxed in the DFT code's r²SCAN, eleven alloys' lattice constants lay from 0.1% below to 0.8% above the interpolated ones, so an alloy's strains can be out by that much. Two B cations in equal amounts are in rock-salt order, whose gap may be far from a random alloy's. The layers share an AO plane at one interface and a BO₂ plane at the other, and the barriers are the mean of the two. Those planes leave no charge even where the cations' valences differ, so any electron gas is left out.", "definitions": "The barrier for electrons is the second layer's conduction edge less the first's, and that for holes is the first's valence edge less the second's. Of the four methods, the last is the result, and the only one that the check against measurements speaks of. The substrate only sets the lattice in the plane. Strain is positive under tension, against a lattice that in an alloy is interpolated linearly between calculated ones.", "barriers_from_the_first_layer_into_the_second_eV": {"r²SCAN": {"electrons": -0.023, "holes": -0.275}, "HSE06": {"electrons": 0.241, "holes": -0.292}, "dielectric-dependent hybrid": {"electrons": 0.1, "holes": -0.468}, "that hybrid with spin–orbit coupling": {"electrons": 0.137, "holes": -0.438}}, "calculated_alignment": "staggered (type II)", "layers": [{"material": "CaHfO₃", "is_an_ordered_model_of_an_alloy": false, "strains_along_the_cell_vectors_in_the_plane_percent": [0.0, 0.0], "principal_strains_in_the_plane_percent": [0.0, 0.0], "strain_along_the_growth_percent": -0.04, "mean_bonds_A": {"Hf–O": 2.082}, "mean_B_O_B_angles_degrees": {"in the plane": 147.2, "across the plane": 145.7}, "electronic_permittivity_r2scan": 4.09, "share_of_exact_exchange": 0.245, "orbitals_of_the_edges_r2scan": {"valence": {"O 2p": 0.982, "Hf 5p": 0.007, "Hf 4f": 0.009}, "conduction": {"O 2p": 0.034, "Hf 5d": 0.966}}, "gap_eV": {"r²SCAN": 4.946, "HSE06": 6.06, "dielectric-dependent hybrid": 6.765, "that hybrid with spin–orbit coupling": 6.698}, "structure_before_relaxing_A": {"symbols": ["O", "O", "O", "O", "O", "O", "O", "O", "O", "O", "O", "O", "Hf", "Hf", "Hf", "Hf", "Ca", "Ca", "Ca", "Ca"], "cell": [[5.641, 0.0, 0.0], [0.0, 5.641, 0.0], [0.0, 0.0, 7.977]], "positions": [[1.269225, 1.551275, -0.199439], [4.089725, 1.269225, 0.199439], [1.551275, 4.371775, -0.199439], [4.371775, 4.089725, 0.199439], [0.28203, 0.0, 1.99425], [2.53847, 2.8205, 1.99425], [1.269225, 1.551275, 4.187939], [4.089725, 1.269225, 3.789061], [1.551275, 4.371775, 4.187939], [4.371775, 4.089725, 3.789061], [-0.28203, 0.0, 5.98275], [3.10253, 2.8205, 5.98275], [0.0, 0.0, 0.0], [2.8205, 2.8205, 0.0], [0.0, 0.0, 3.9885], [2.8205, 2.8205, 3.9885], [2.8205, 0.0, 1.99425], [0.0, 2.8205, 1.99425], [2.8205, 0.0, 5.98275], [0.0, 2.8205, 5.98275]]}, "structure_after_relaxing_A": {"symbols": ["O", "O", "O", "O", "O", "O", "O", "O", "O", "O", "O", "O", "Hf", "Hf", "Hf", "Hf", "Ca", "Ca", "Ca", "Ca"], "cell": [[5.641, 0.0, 0.0], [0.0, 5.641, 0.0], [0.0, 0.0, 7.97383]], "positions": [[1.128593, 1.690148, 7.54097], [3.949093, 1.130352, 0.43286], [1.691907, 4.510648, 7.54097], [4.512407, 3.950852, 0.43286], [0.578822, 0.209228, 1.993457], [2.241678, 3.029728, 1.993457], [1.128593, 1.690148, 4.419775], [3.949093, 1.130352, 3.554055], [1.691907, 4.510648, 4.419775], [4.512407, 3.950852, 3.554055], [5.062178, -0.209228, 5.980372], [3.399322, 2.611272, 5.980372], [0.0, 0.0, -0.0], [2.8205, 2.8205, -0.0], [0.0, 0.0, 3.986915], [2.8205, 2.8205, 3.986915], [2.877977, -0.253502, 1.993457], [-0.057477, 2.566998, 1.993457], [2.763023, 0.253502, 5.980372], [0.057477, 3.074002, 5.980372]]}}, {"material": "LaGa₀.₂₅Sc₀.₇₅O₃", "is_an_ordered_model_of_an_alloy": true, "strains_along_the_cell_vectors_in_the_plane_percent": [-0.63, -0.63], "principal_strains_in_the_plane_percent": [-0.63, -0.63], "strain_along_the_growth_percent": 0.57, "mean_bonds_A": {"Ga–O": 2.01, "Sc–O": 2.087}, "mean_B_O_B_angles_degrees": {"in the plane": 151.3, "across the plane": 151.1}, "electronic_permittivity_r2scan": 4.64, "share_of_exact_exchange": 0.215, "orbitals_of_the_edges_r2scan": {"valence": {"O 2p": 0.968, "La 5p": 0.01, "La 5d": 0.012}, "conduction": {"O 2p": 0.035, "Sc 3d": 0.553, "La 5d": 0.116, "La 4f": 0.292}}, "gap_eV": {"r²SCAN": 4.648, "HSE06": 6.008, "dielectric-dependent hybrid": 6.397, "that hybrid with spin–orbit coupling": 6.397}, "structure_before_relaxing_A": {"symbols": ["O", "O", "O", "O", "O", "O", "O", "O", "O", "O", "O", "O", "Ga", "Sc", "Sc", "Sc", "La", "La", "La", "La"], "cell": [[5.641, 0.0, 0.0], [0.0, 5.641, 0.0], [0.0, 0.0, 8.058701]], "positions": [[1.269225, 1.551275, -0.20148], [4.089725, 1.269225, 0.20148], [1.551275, 4.371775, -0.20148], [4.371775, 4.089725, 0.20148], [0.282033, 0.0, 2.014675], [2.538467, 2.8205, 2.014675], [1.269225, 1.551275, 4.23083], [4.089725, 1.269225, 3.827871], [1.551275, 4.371775, 4.23083], [4.371775, 4.089725, 3.827871], [-0.282033, 0.0, 6.044026], [3.102533, 2.8205, 6.044026], [0.0, 0.0, 0.0], [2.8205, 2.8205, 0.0], [0.0, 0.0, 4.02935], [2.8205, 2.8205, 4.02935], [2.8205, 0.0, 2.014675], [0.0, 2.8205, 2.014675], [2.8205, 0.0, 6.044026], [0.0, 2.8205, 6.044026]]}, "structure_after_relaxing_A": {"symbols": ["O", "O", "O", "O", "O", "O", "O", "O", "O", "O", "O", "O", "Ga", "Sc", "Sc", "Sc", "La", "La", "La", "La"], "cell": [[5.641, 0.0, 0.0], [0.0, 5.641, 0.0], [0.021719, -0.009359, 8.07411]], "positions": [[1.198275, 1.568858, 7.706044], [4.078484, 1.181259, 0.376799], [1.584235, 4.450382, 7.697311], [4.464444, 4.062783, 0.368066], [0.507082, 0.123292, 1.965361], [2.323012, 2.95477, 2.010031], [1.145785, 1.682173, 4.43059], [3.96775, 1.126157, 3.633685], [1.694968, 4.505484, 4.440424], [4.516933, 3.949468, 3.64352], [5.155637, -0.132651, 6.108749], [3.339706, 2.676871, 6.064079], [0.0, 0.0, -0.0], [2.8205, 2.8205, 0.0], [0.010859, -0.00468, 4.037055], [2.831359, 2.81582, 4.037055], [2.880607, -0.196229, 1.988301], [-0.037528, 2.605703, 1.981033], [2.782112, 0.18687, 6.085809], [0.059247, 3.025938, 6.093076]]}}], "superlattice": {"thicknesses_A": {"CaHfO₃": 21.9, "LaGa₀.₂₅Sc₀.₇₅O₃": 26.2}, "atoms_held": [1, 3, 6, 8, 11, 14, 17, 20, 23, 26, 29, 31, 34, 36, 39, 42, 45, 48, 51, 53, 56, 59, 63, 66, 70, 73, 76, 79, 82, 85, 89, 92, 95, 98, 102, 105, 108, 111, 115, 118], "structure_before_relaxing_A": {"symbols": ["O", "O", "O", "O", "O", "O", "O", "O", "O", "O", "O", "O", "O", "O", "O", "O", "O", "O", "O", "O", "O", "O", "O", "O", "O", "O", "O", "O", "O", "O", "O", "O", "O", "Hf", "Hf", "Hf", "Hf", "Hf", "Hf", "Hf", "Hf", "Hf", "Hf", "Hf", "Ca", "Ca", "Ca", "Ca", "Ca", "Ca", "Ca", "Ca", "Ca", "Ca", "Ca", "O", "O", "O", "O", "O", "O", "O", "O", "O", "O", "O", "O", "O", "O", "O", "O", "O", "O", "O", "O", "O", "O", "O", "O", "O", "O", "O", "O", "O", "O", "O", "O", "O", "O", "O", "O", "O", "O", "O", "Ga", "Ga", "Ga", "Sc", "Sc", "Sc", "Sc", "Sc", "Sc", "Sc", "Sc", "Sc", "Sc", "La", "La", "La", "La", "La", "La", "La", "La", "La", "La", "La", "La", "La"], "cell": [[5.641, 0.0, 0.0], [0.0, 5.641, 0.0], [0.070587, -0.030417, 48.16889]], "positions": [[1.19918, 1.659731, 47.73603], [1.128593, 1.690148, 7.54097], [1.128593, 1.690148, 15.5148], [3.949093, 1.130352, 8.40669], [3.949093, 1.130352, 16.38052], [1.762494, 4.480231, 47.73603], [1.691907, 4.510648, 7.54097], [1.691907, 4.510648, 15.5148], [4.512407, 3.950852, 8.40669], [4.512407, 3.950852, 16.38052], [0.578822, 0.209228, 1.993457], [0.578822, 0.209228, 9.967287], [0.578822, 0.209228, 17.941117], [2.241678, 3.029728, 1.993457], [2.241678, 3.029728, 9.967287], [2.241678, 3.029728, 17.941117], [1.128593, 1.690148, 4.419775], [1.128593, 1.690148, 12.393605], [1.128593, 1.690148, 20.367435], [3.949093, 1.130352, 3.554055], [3.949093, 1.130352, 11.527885], [3.949093, 1.130352, 19.501715], [1.691907, 4.510648, 4.419775], [1.691907, 4.510648, 12.393605], [1.691907, 4.510648, 20.367435], [4.512407, 3.950852, 3.554055], [4.512407, 3.950852, 11.527885], [4.512407, 3.950852, 19.501715], [5.062178, 5.431772, 5.980372], [5.062178, 5.431772, 13.954202], [3.399322, 2.611272, 5.980372], [3.399322, 2.611272, 13.954202], [3.399322, 2.611272, 21.928032], [0.0, 0.0, 0.0], [5.641, 0.0, 7.97383], [5.641, 0.0, 15.94766], [2.8205, 2.8205, 7.97383], [2.8205, 2.8205, 15.94766], [5.641, 0.0, 3.986915], [5.641, 0.0, 11.960745], [5.641, 0.0, 19.934575], [2.8205, 2.8205, 3.986915], [2.8205, 2.8205, 11.960745], [2.8205, 2.8205, 19.934575], [2.877977, 5.387498, 1.993457], [2.877977, 5.387498, 9.967287], [2.877977, 5.387498, 17.941117], [5.583523, 2.566998, 1.993457], [5.583523, 2.566998, 9.967287], [5.583523, 2.566998, 17.941117], [2.763023, 0.253502, 5.980372], [2.763023, 0.253502, 13.954202], [0.057477, 3.074002, 5.980372], [0.057477, 3.074002, 13.954202], [0.057477, 3.074002, 21.928032], [1.181986, 1.575877, 23.578494], [1.203705, 1.566518, 31.652604], [1.225424, 1.557159, 39.726714], [4.083914, 1.178919, 24.323359], [4.105633, 1.16956, 32.397469], [4.127352, 1.160201, 40.471579], [4.078484, 1.181259, 0.376799], [1.567946, 4.457401, 23.569761], [1.589665, 4.448042, 31.643871], [1.611384, 4.438683, 39.717981], [4.469874, 4.060443, 24.314626], [4.491593, 4.051084, 32.388736], [4.513312, 4.041725, 40.462846], [4.464444, 4.062783, 0.368066], [0.512512, 0.120952, 25.911921], [0.534231, 0.111593, 33.986031], [0.55595, 0.102234, 42.060141], [2.328442, 2.95243, 25.956591], [2.350161, 2.943071, 34.030701], [2.37188, 2.933712, 42.104811], [1.151215, 1.679833, 28.37715], [1.172934, 1.670474, 36.45126], [1.194653, 1.661115, 44.52537], [3.97318, 1.123817, 27.580245], [3.994899, 1.114458, 35.654355], [4.016618, 1.105099, 43.728465], [1.700398, 4.503144, 28.386984], [1.722117, 4.493785, 36.461094], [1.743836, 4.484426, 44.535204], [4.522363, 3.947128, 27.59008], [4.544082, 3.937769, 35.66419], [4.565801, 3.92841, 43.7383], [5.139348, 5.515368, 21.981199], [5.161067, 5.506009, 30.055309], [5.182786, 5.49665, 38.129419], [5.204505, 5.487291, 46.203529], [3.345136, 2.674531, 30.010639], [3.366855, 2.665172, 38.084749], [3.388574, 2.655813, 46.158859], [5.64643, -0.00234, 23.94656], [5.668149, -0.011699, 32.02067], [5.689868, -0.021058, 40.09478], [2.82593, 2.81816, 23.94656], [2.847649, 2.808801, 32.02067], [2.869368, 2.799442, 40.09478], [2.8205, 2.8205, 0.0], [5.657289, -0.00702, 27.983615], [5.679008, -0.016379, 36.057725], [5.700727, -0.025738, 44.131835], [2.836789, 2.81348, 27.983615], [2.858508, 2.804121, 36.057725], [2.880227, 2.794762, 44.131835], [2.886037, 5.442431, 25.934861], [2.907756, 5.433072, 34.008971], [2.929475, 5.423713, 42.083081], [5.608902, 2.603363, 25.927593], [5.630621, 2.594004, 34.001703], [5.65234, 2.584645, 42.075813], [2.765823, 0.193889, 21.958259], [2.787542, 0.18453, 30.032369], [2.809261, 0.175171, 38.106479], [2.83098, 0.165812, 46.180589], [0.064677, 3.023598, 30.039636], [0.086396, 3.014239, 38.113746], [0.108115, 3.00488, 46.187856]]}, "structure_after_relaxing_A": {"symbols": ["O", "O", "O", "O", "O", "O", "O", "O", "O", "O", "O", "O", "O", "O", "O", "O", "O", "O", "O", "O", "O", "O", "O", "O", "O", "O", "O", "O", "O", "O", "O", "O", "O", "Hf", "Hf", "Hf", "Hf", "Hf", "Hf", "Hf", "Hf", "Hf", "Hf", "Hf", "Ca", "Ca", "Ca", "Ca", "Ca", "Ca", "Ca", "Ca", "Ca", "Ca", "Ca", "O", "O", "O", "O", "O", "O", "O", "O", "O", "O", "O", "O", "O", "O", "O", "O", "O", "O", "O", "O", "O", "O", "O", "O", "O", "O", "O", "O", "O", "O", "O", "O", "O", "O", "O", "O", "O", "O", "O", "Ga", "Ga", "Ga", "Sc", "Sc", "Sc", "Sc", "Sc", "Sc", "Sc", "Sc", "Sc", "Sc", "La", "La", "La", "La", "La", "La", "La", "La", "La", "La", "La", "La", "La"], "cell": [[5.641, 0.0, 0.0], [0.0, 5.641, 0.0], [0.070587, -0.030417, 48.16889]], "positions": [[1.228439, 1.586857, 47.710826], [1.128593, 1.690148, 7.54097], [1.128571, 1.692121, 15.508943], [3.949093, 1.130352, 8.40669], [3.950986, 1.13681, 16.39052], [1.704508, 4.42597, 47.713744], [1.691907, 4.510648, 7.54097], [1.691937, 4.515466, 15.522806], [4.512407, 3.950852, 8.40669], [4.509679, 3.9564, 16.380521], [0.590617, 0.221536, 2.019477], [0.578822, 0.209228, 9.967287], [0.576272, 0.230918, 17.947059], [2.218983, 3.052166, 2.033401], [2.241678, 3.029728, 9.967287], [2.23032, 3.021721, 17.93429], [1.126094, 1.689589, 4.44412], [1.128593, 1.690148, 12.393605], [1.124786, 1.701728, 20.408922], [3.951459, 1.137842, 3.554419], [3.949093, 1.130352, 11.527885], [3.933842, 1.119704, 19.540753], [1.680481, 4.512892, 4.448381], [1.691907, 4.510648, 12.393605], [1.719669, 4.542384, 20.314735], [4.505396, 3.964348, 3.559336], [4.512407, 3.950852, 11.527885], [4.489262, 3.978249, 19.478072], [5.049579, 5.433294, 5.990695], [5.062178, 5.431772, 13.954202], [3.403864, 2.610246, 5.989804], [3.399322, 2.611272, 13.954202], [3.36552, 2.690746, 21.911492], [-0.012872, -0.021743, 0.078256], [5.641, 0.0, 7.97383], [5.640803, 0.005398, 15.949478], [2.8205, 2.8205, 7.97383], [2.819566, 2.821171, 15.944197], [5.635839, 0.005885, 4.014729], [5.641, 0.0, 11.960745], [5.639337, -0.001191, 19.94361], [2.810189, 2.824369, 3.987674], [2.8205, 2.8205, 11.960745], [2.81536, 2.816821, 19.926104], [2.879174, 5.371949, 2.009351], [2.877977, 5.387498, 9.967287], [2.876021, 5.38074, 17.944381], [5.583129, 2.581556, 2.019558], [5.583523, 2.566998, 9.967287], [5.579902, 2.578079, 17.937568], [2.756713, 0.261715, 5.989293], [2.763023, 0.253502, 13.954202], [0.054505, 3.076869, 5.991001], [0.057477, 3.074002, 13.954202], [0.039211, 3.045155, 22.133574], [1.180871, 1.566512, 23.584873], [1.203705, 1.566518, 31.652604], [1.225846, 1.55614, 39.723403], [4.065898, 1.150539, 24.289699], [4.105633, 1.16956, 32.397469], [4.128118, 1.158063, 40.461089], [3.932643, 1.070556, 0.38976], [1.577045, 4.456303, 23.605187], [1.589665, 4.448042, 31.643871], [1.611696, 4.435828, 39.713592], [4.467598, 4.058988, 24.30982], [4.491593, 4.051084, 32.388736], [4.512668, 4.039816, 40.452228], [4.54711, 3.909338, 0.398331], [0.504433, 0.120977, 25.915534], [0.534231, 0.111593, 33.986031], [0.555996, 0.09373, 42.037092], [2.339695, 2.938876, 25.951188], [2.350161, 2.943071, 34.030701], [2.374961, 2.930107, 42.093814], [1.156933, 1.673882, 28.379759], [1.172934, 1.670474, 36.45126], [1.21237, 1.637085, 44.491948], [3.972777, 1.114524, 27.58606], [3.994899, 1.114458, 35.654355], [4.03064, 1.107835, 43.704507], [1.707763, 4.500851, 28.378778], [1.722117, 4.493785, 36.461094], [1.736393, 4.470486, 44.503212], [4.531136, 3.93675, 27.586475], [4.544082, 3.937769, 35.66419], [4.565287, 3.925874, 43.709004], [5.158831, 5.449387, 21.954524], [5.163001, 5.502518, 30.05508], [5.182786, 5.49665, 38.129419], [5.193321, 5.471664, 46.166566], [3.346957, 2.673614, 30.010838], [3.366855, 2.665172, 38.084749], [3.410947, 2.636722, 46.155912], [5.656151, -0.013014, 23.949249], [5.668149, -0.011699, 32.02067], [5.689054, -0.023421, 40.081145], [2.819385, 2.818161, 23.932246], [2.847649, 2.808801, 32.02067], [2.870792, 2.797554, 40.088054], [2.818342, 2.80214, 0.077805], [5.658772, -0.010223, 27.982168], [5.679008, -0.016379, 36.057725], [5.705131, -0.037194, 44.085029], [2.842303, 2.806796, 27.980785], [2.858508, 2.804121, 36.057725], [2.890586, 2.795519, 44.123796], [2.88536, 5.431165, 25.94573], [2.907756, 5.433072, 34.008971], [2.930619, 5.420234, 42.066655], [5.615725, 2.599594, 25.905314], [5.630621, 2.594004, 34.001703], [5.659321, 2.581407, 42.052511], [2.778761, 0.190632, 22.078222], [2.788443, 0.183389, 30.02955], [2.809261, 0.175171, 38.106479], [2.828555, 0.193655, 46.137929], [0.06637, 3.021267, 30.034367], [0.086396, 3.014239, 38.113746], [0.111386, 2.987416, 46.128953]]}}, "run_times": ["r²SCAN relaxation of a strained layer in the DFT code, 4 runs (20 atoms): 33 to 127 s each on 16 vCPUs (AMD EPYC, Intel Xeon).", "r²SCAN bands and permittivity of a strained layer in the DFT code, 2 runs (20 atoms): 68 to 191 s each on 16 vCPUs (AMD EPYC, Intel Xeon).", "r²SCAN, HSE06, dielectric-dependent hybrid and spin–orbit levels of a strained layer in the DFT code, 2 runs (20 atoms): 153 to 170 s each on 16 vCPUs (AMD EPYC).", "r²SCAN relaxation of the superlattice (120 atoms): 507 s on 16 vCPUs (Intel Xeon)."]}